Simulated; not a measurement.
{"formula": "MnRuBe4", "space_group": "F-43m", "property": "Bader charges", "method": {"name": "r²SCAN, with Bader's analysis of the density", "program": "our DFT code", "known_error": "In our tests on over 100 crystals, our DFT code's and VASP's mean charges of an element differed by 0.01 e in the median, and by about 0.3 e at most, in perchlorates, where our DFT code's match a calculation with all the electrons."}, "notes": ["A Bader charge is not an oxidation state: in a salt it's usually smaller, and in an alloy it also counts how the atoms share the space.", "Our own script averages the atoms' charges, and gives any maximum of the density on a bond between two like atoms of a non-metal or metalloid to those atoms.", "Electrons between the atoms, as in an electride, count as an atom's unless the density has a maximum there.", "The remaining notes are on the crystal's structure and ground state.", "r²SCAN can give a metal moments that are too large, or that the real one lacks, and can choose the wrong order."], "values": {"mean_charges_e": {"Mn": 0.4, "Ru": -2.66, "Be": 1.38}, "mean_basin_volumes_Å3": {"Mn": 11.1, "Ru": 23.2, "Be": 2.6}, "electrons_outside_the_atoms_per_formula_unit": 3.25}, "structure": {"cell": {"a": 6.078}, "sites": [["Mn", "4a", 0, 0, 0], ["Ru", "4c", 0.25, 0.25, 0.25], ["Be", "16e", 0.6247, 0.6247, 0.6247]], "relaxed_in": "r²SCAN", "starting_structure": "a calculated one from the Alexandria database"}, "ground_state": {"method": "r²SCAN", "program": "our DFT code", "energy_above_hull_meV_per_atom": 0, "magnetic_order": "ferromagnetic"}, "notes_on_the_results": {"notes": ["The density has maxima away from the nuclei, whose 3.25 electrons per formula unit belong to no atom.", "The basins leave out 21% of the cell, where the density is under 0.001 electrons per bohr³ or belongs to no atom."]}, "run_times": {"this_property": ["Our DFT code, r²SCAN single point with Bader charges (6 atoms, 12×12×12 k-mesh, spin-polarised): 84 s on 4 vCPUs (Intel Xeon)."]}}